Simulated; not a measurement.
{"formula": "Ce3Al", "space_group": "P6_3/mmc", "property": "sound speeds, the Debye temperature, and rough estimates of the thermal conductivity", "method": {"name": "Christoffel's equation for sound, starting from the crystal as relaxed in RPBE", "program": "dft", "in_general": "The elastic constants, from strained cells in the ground state's own method, give the speeds and the Debye temperature. Cahill's model gives the conductivity of a glass, and Slack's formula a rough one for the crystal, with no scattering calculated and the anharmonicity guessed from Poisson's ratio. In our test on 51 measured crystals, with r²SCAN's elastic constants, Slack's was typically off by a factor of 2.6, either way. The ground state's own program gives the stresses. Our own scripts fit the elastic constants to them, and apply the published formulas."}, "structure": {"cell": {"a": 6.805, "c": 5.382}, "sites": [["Ce", "6h", 0.8158, 0.6316, 0.25], ["Al", "2c", "1/3", "2/3", 0.25]], "relaxed_in": "RPBE", "starting_structure": "a measured one from the Crystallography Open Database"}, "values": {"longitudinal_sound_speed_of_a_polycrystal_in_km/s": null, "shear_sound_speed_of_a_polycrystal_in_km/s": null, "Debye_mean_of_the_sound_speeds_in_km/s": null, "highest_sound_speed_in_any_direction_in_km/s": null, "lowest_sound_speed_in_any_direction_in_km/s": null, "acoustic_impedance_of_a_polycrystal_in_MRayl": null, "Debye_temperature_from_the_elastic_constants_in_K": null, "least_lattice_thermal_conductivity_at_300_K_by_Cahill's_model_in_W/(m_K)": null, "lattice_thermal_conductivity_at_300_K_by_Slack's_formula_in_W/(m_K)": null}, "notes_on_the_results": {"notes": ["Sound, from the elastic constants by the DFT code's RPBE: not settled. A strained cell lies 0.5 meV per atom lower than it would if its stress were linear in the strain, so the stresses give no reliable elastic constants. That can happen where a strain lets an open shell's orbitals or spins settle into another state, or where the crystal is near an instability."]}, "run_times": {"this_calculation": ["RPBE relaxation in a fixed cell for the elastic constants, 5 runs (8 atoms, 1,300 k-points, spin-polarised): from 38 s (2 steps) to 8.8 min (10 steps) on 16 vCPUs (AMD EPYC), summing to 16 min.", "RPBE single point for the elastic constants (8 atoms, 1,300 k-points, spin-polarised): 1.8 min on 16 vCPUs (Intel Xeon).", "Together these used 4.8 vCPU-hours."]}}